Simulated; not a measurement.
{"formula": "K5AgSb2", "space_group": "R-3m", "property": "relaxed structure and formation energy", "method": {"name": "r²SCAN+rVV10", "program": "dft"}, "notes": ["A learned potential took the relaxation's first steps, and DFT finished it. No distortion of lower symmetry was looked for, except any that an order of spins or orbitals brings, so the crystal may be unstable against one.", "The values with spin–orbit coupling rest on a further run, with no atom moved. All the others leave it out.", "The hull is built from a list of measured and predicted phases of these elements, in the same method. Most of those were relaxed by a learned potential and then loosely by DFT, which in a few left the potential's cell as it was.", "In our tests the cohesive energies of 22 transition metals missed by 0.4 eV per atom on average, and a compound carries its elements' errors in proportion.", "A label such as K1 counts that element's sites, in the structure's order.", "The formation energy is relative to bcc K, fcc Ag and rhombohedral Sb.", "Our list of phases has no other structure of this formula, so none was compared.", "The gap in r²SCAN+rVV10 is typically 20 to 30% too narrow, by our tests.", "With spin–orbit coupling a gap in r²SCAN+rVV10 is usually too narrow, so it needn't be nearer the real one than the gap without."], "values": {"formation_energy_eV_per_atom": -0.515, "energy_above_hull_meV_per_atom": 0, "cohesive_energy_eV_per_atom": 2.19, "band_gap_eV": 1.3, "gap_is_direct": false, "least_direct_gap_eV": 1.46, "density_g_per_cm3": 3.12, "volume_Å3_per_atom": 36.38, "magnetic_order": "none", "formation_energy_with_spin_orbit_eV_per_atom": -0.515, "band_gap_with_spin_orbit_eV": 1.15, "least_direct_gap_with_spin_orbit_eV": 1.32, "dimensions_of_bonding": 3, "is_polar": false, "nearest_neighbours_Å": {"Ag–Sb": 2.66, "K–Sb": 3.49, "K–Ag": 3.57, "K–K": 3.71}, "neighbours": {"K1": "8 K (6 at 3.71 and 2 at 3.77 Å) and 6 Sb at 4.03 Å", "K2": "3 Ag at 3.57 Å, 8 K at 3.77 to 4.39 Å and 3 Sb at 3.78 Å", "K3": "4 Sb (3 at 3.49 and 1 at 3.58 Å) and 10 K at 3.71 to 4.47 Å", "Ag": "2 Sb at 2.66 Å (180° apart) and 6 K at 3.57 Å", "Sb": "1 Ag at 2.66 Å and 10 K at 3.49 to 4.03 Å"}, "lowest_mixture_of_other_formulas": [{"formula": "K3Sb", "space_group": "P6_3/mmc", "share_of_atoms": 0.5, "formation_energy_eV_per_atom": -0.551, "structure_is_from": "the Materials Project"}, {"formula": "K2AgSb", "space_group": "Cmcm", "share_of_atoms": 0.5, "formation_energy_eV_per_atom": -0.481, "structure_is_from": "the Materials Project"}], "energy_above_that_mixture_meV_per_atom": 0}, "structure": {"cell": {"a": 5.915, "c": 28.812}, "sites": [["K", "3a", 0, 0, 0], ["K", "6c", 0, 0, 0.131], ["K", "6c", 0, 0, 0.2833], ["Ag", "3b", 0, 0, 0.5], ["Sb", "6c", 0, 0, 0.4077]], "relaxed_in": "r²SCAN+rVV10", "before_relaxation": {"source": "a calculated one from the Open Quantum Materials Database", "space_group": "R-3m", "cell": {"a": 6, "c": 29.108}, "sites": [["K", "3a", 0, 0, 0], ["K", "6c", 0, 0, 0.1296], ["K", "6c", 0, 0, 0.2824], ["Ag", "3b", 0, 0, 0.5], ["Sb", "6c", 0, 0, 0.4074]]}}, "notes_on_the_results": {"notes": ["The relaxed crystal is itself among the listed phases, one built by analogy with a form of K₅CuSb₂.", "No moments survive from a start with parallel spins.", "The band gap is indirect, from the zone-boundary point k = (0, 0, 1.5) to Γ. The least direct gap lies at Γ. Here k is in the reciprocal axes of the conventional cell."], "on_the_method": {"known_error": "On compounds with a large volume per atom in our tests, it missed measured formation enthalpies by 0.06 eV per atom and volumes by 1.7% on average. Its competing phases and elements may have used any of our builds. Put on one zero, their energies agreed within 0.13 meV per atom in nine of ten, but about one magnetic run in fifty ended in another state."}}, "run_times": {"relaxation_and_ground_state": ["The learned potential PET-MAD, first guess at the structure, which DFT may not use (8 atoms): 9 s on 4 vCPUs (Intel Xeon).", "r²SCAN+rVV10 single point, 2 runs (8 atoms): 10 s (25 k-points) and 17 s (32 k-points, spin-polarised) on 4 vCPUs (Intel Xeon).", "r²SCAN+rVV10 relaxation (8 atoms, 32 k-points, 5 steps): 12 s on 4 vCPUs (Intel Xeon).", "r²SCAN+rVV10 relaxation (8 atoms, 196 k-points, 3 steps): 5 s on 16 vCPUs (AMD EPYC).", "r²SCAN+rVV10 single point with band energies, 2 runs (8 atoms, 32 k-points): 8 s (bands at 6 k-points) and 23 s (bands at 39 k-points) on 4 vCPUs (Intel Xeon).", "r²SCAN+rVV10+SOC single point with band energies, 2 runs (8 atoms, 25 k-points): 8 s (with a search for the band edges over many further k-points) and 10 s (bands at 9 k-points) on 16 vCPUs (Intel Xeon).", "Together these used 11 vCPU-minutes."]}}